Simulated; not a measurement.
{"formula": "RbScSnBr6", "space_group": "P312", "property": "relaxed structure and formation energy", "method": {"name": "r²SCAN+rVV10", "program": "dft"}, "notes": ["A learned potential took the relaxation's first steps, and DFT finished it. No distortion of lower symmetry was looked for, except any that an order of spins or orbitals brings, so the crystal may be unstable against one.", "The values with spin–orbit coupling rest on a further run, with no atom moved. All the others leave it out.", "The hull is built from a list of measured and predicted phases of these elements, in the same method. Most of those were relaxed by a learned potential and then loosely by DFT, which in a few left the potential's cell as it was.", "In our tests the cohesive energies of 22 transition metals missed by 0.4 eV per atom on average, and a compound carries its elements' errors in proportion.", "Our list of phases has no other structure of this formula, so none was compared.", "The gap of a halide in r²SCAN+rVV10 is typically 25 to 35% too narrow, by our tests."], "structure": {"cell": {"a": 7.357, "c": 7.018}, "sites": [["Rb", "1a", 0, 0, 0], ["Sc", "1d", "1/3", "2/3", 0.5], ["Sn", "1f", "2/3", "1/3", 0.5], ["Br", "6l", 0.0307, 0.387, 0.2768]], "relaxed_in": "r²SCAN+rVV10", "before_relaxation": {"source": "a calculated one from the Alexandria database", "space_group": "P312", "cell": {"a": 7.438, "c": 7.484}, "sites": [["Rb", "1a", 0, 0, 0], ["Sc", "1d", "1/3", "2/3", 0.5], ["Sn", "1f", "2/3", "1/3", 0.5], ["Br", "6l", 0.0318, 0.3862, 0.2896]]}}, "values": {"formation_energy_eV_per_atom": -1.574, "energy_above_hull_meV_per_atom": 43, "cohesive_energy_eV_per_atom": 3.51, "band_gap_eV": 2.77, "gap_is_direct": false, "least_direct_gap_eV": 2.81, "density_g_per_cm3": 3.68, "volume_Å3_per_atom": 36.55, "magnetic_order": "none", "formation_energy_with_spin_orbit_eV_per_atom": -1.568, "band_gap_with_spin_orbit_eV": 2.69, "least_direct_gap_with_spin_orbit_eV": 2.73, "dimensions_of_bonding": 3, "is_polar": false, "nearest_neighbours_Å": {"Sc–Br": 2.66, "Sn–Br": 2.95, "Rb–Br": 3.36}, "neighbours": {"Rb": "6 Br at 3.36 Å [RbBr₆ octahedron, angles 86 to 95°]", "Sc": "6 Br at 2.66 Å [ScBr₆ octahedron, angles 87 to 96°]", "Sn": "6 Br at 2.95 Å [SnBr₆ octahedron, angles 77 to 96°]", "Br": "1 Sc at 2.66 Å, 1 Sn at 2.95 Å (Sc–Br–Sn 98°) and 1 Rb at 3.36 Å"}, "lowest_mixture_of_other_formulas": [{"formula": "RbSn2Br5", "space_group": "I4/mcm", "share_of_atoms": 0.444, "formation_energy_eV_per_atom": -1.161, "structure_is_from": "the Materials Project"}, {"formula": "ScBr3", "space_group": "R-3", "share_of_atoms": 0.296, "formation_energy_eV_per_atom": -1.954, "structure_is_by_analogy": true}, {"formula": "Rb3Sc2Br9", "space_group": "P6_3/mmc", "share_of_atoms": 0.259, "formation_energy_eV_per_atom": -2.017, "structure_is_from": "the Materials Project"}], "energy_above_that_mixture_meV_per_atom": 43}, "notes_on_the_results": {"notes": ["Through its 6 Br, Sc shares edges with 3 Sn. Through its 6 Br, Sn shares edges with 3 Sc. That count leaves out Rb.", "The formation energy is relative to bcc Rb, hcp Sc (ferromagnetic in r²SCAN+rVV10, unlike the real metal; the moments lower that metal by about 40 meV per Sc atom), grey Sn and solid Br₂.", "No moments survive from a start with parallel spins.", "The band gap is indirect, from a point near k = (0.67, −0.33, 0.25) to a point near k = (0.33, 0.33, 0.07). At their nearest, the two edges' k-points lie 0.29 Å⁻¹ apart. The least direct gap lies at a point near k = (0.67, −0.33, 0.17). Here k is in the reciprocal axes of the conventional cell."], "on_the_method": {"known_error": "On compounds with a large volume per atom in our tests, it missed measured formation enthalpies by 0.06 eV per atom and volumes by 1.7% on average. Its competing phases and elements may have used any of our builds. Put on one zero, their energies agreed within 0.13 meV per atom in nine of ten, but about one magnetic run in fifty ended in another state."}}, "run_times": {"relaxation_and_ground_state": ["The learned potential PET-MAD, first guess at the structure, which DFT may not use (9 atoms): 12 s on 4 vCPUs (AMD EPYC).", "r²SCAN+rVV10 single point, 2 runs (9 atoms, 3×3×3 k-mesh): 4 s and 17 s (spin-polarised) on 4 vCPUs.", "r²SCAN+rVV10 relaxation (9 atoms, 3×3×3 k-mesh, 8 steps): 29 s on 4 vCPUs (Intel Xeon).", "r²SCAN+rVV10 relaxation (9 atoms, 150 k-points, 2 steps): 5 s on 16 vCPUs (AMD EPYC).", "r²SCAN+rVV10 single point with band energies, 3 runs (9 atoms, 36 k-points): from 10 s (bands at 35 k-points) to 17 s (bands at 21 k-points) on 4 vCPUs, summing to 40 s.", "r²SCAN+rVV10+SOC single point with band energies (9 atoms, 3×3×3 k-mesh, bands at 12 k-points): 8 s on 16 vCPUs (AMD EPYC).", "Together these used 10 vCPU-minutes."]}}